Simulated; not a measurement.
{"formula": "WCrAl2", "space_group": "P4mm", "property": "electric field gradients and quadrupole couplings", "method": {"name": "r²SCAN", "program": "dft", "known_error": "In our tests on 74 crystals, 83 quadrupole couplings of various elements lay typically 10% from the measured ones, and within 25% four times in five, though small ones can be far off."}, "notes": ["The gradients are for atoms at rest. Vzz is the tensor's principal value of largest size. A coupling is the size of eQVzz/h, for the isotope's tabulated quadrupole moment Q (Stone, IAEA, INDC(NDS)-0833, 2021). A site's number counts its element's sites in the structure's order.", "Spin–orbit coupling is left out, which can move the gradients at and beside W. In our tests it moved some heavy elements' by next to nothing, and Bi's in Bi₂Se₃ by over half.", "We haven't compared a gradient at W with measurement, so the known error doesn't cover it.", "The remaining notes are on the crystal's structure and ground state.", "r²SCAN puts the magnetic metals Cr, Fe and Co too low in energy beside many of their compounds, so one that has been made can seem unstable, most of all where that element is among its competing phases."], "caution": "Some of these results are doubtful; see the notes after them.", "values": {"sites": {"W": {"Vzz_1e21_V_per_m2": 10.6, "asymmetry": 0.0}, "Cr": {"Vzz_1e21_V_per_m2": -0.32, "asymmetry": 0.0, "isotope": "53Cr", "quadrupole_coupling_size_MHz": 1.15, "highest_NQR_line_MHz": 0.577}, "Al1": {"Vzz_1e21_V_per_m2": -1.36, "asymmetry": 0.0, "Vzz_axis": "along c (towards a neighbouring W)", "isotope": "27Al", "quadrupole_coupling_size_MHz": 4.84, "highest_NQR_line_MHz": 1.45}, "Al2": {"Vzz_1e21_V_per_m2": -1.18, "asymmetry": 0.0, "Vzz_axis": "along c (towards a neighbouring Cr)", "isotope": "27Al", "quadrupole_coupling_size_MHz": 4.19, "highest_NQR_line_MHz": 1.26}}}, "structure": {"cell": {"a": 3.11, "c": 5.838}, "sites": [["W", "1a", 0, 0, 0], ["Cr", "1b", 0.5, 0.5, 0.2225], ["Al", "1a", 0, 0, 0.4665], ["Al", "1b", 0.5, 0.5, 0.733]], "relaxed_in": "r²SCAN", "starting_structure": "a calculated one from the Alexandria database"}, "ground_state": {"method": "r²SCAN", "program": "dft", "energy_above_hull_meV_per_atom": 132, "magnetic_order": "none"}, "notes_on_the_results": {"notes": ["By Löwdin's projections, Al1's p orbital along the axis of Vzz holds 0.82 electrons, and the two across it 0.73 each on average; Al2's p orbital along the axis of Vzz holds 0.85 electrons, and the two across it 0.74 each on average. These counts move charge from anions to cations, so they compare only between sites with like neighbours, and to about 0.03 electron. In our tests an imbalance of under 0.2 electron followed the gradient poorly.", "At W and Cr, a coarser mesh of k-points may change the gradient by up to a quarter, or by 0.04 × 10²¹ V/m² where it is small."]}, "run_times": {"this_property": ["r²SCAN single point with electric field gradients (4 atoms, 17,576 k-points): 18 s on 16 vCPUs (AMD EPYC).", "r²SCAN single point with electric field gradients (4 atoms, 6,760 k-points): 24 s on 4 vCPUs (AMD EPYC).", "r²SCAN single point (4 atoms, 3,600 k-points): 23 s on 4 vCPUs (AMD EPYC).", "Together these used 7.9 vCPU-minutes."]}}